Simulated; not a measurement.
{"material": "amorphous In₇₇Zn₂₃ oxide", "family": "amorphous oxide semiconductors", "design": {"base": "In", "second": "Zn", "second_percent": 23, "third": null, "third_percent": 0, "fourth": null, "fourth_percent": 0}, "nominal_atomic_percent": {"In": 32.29, "O": 58.07, "Zn": 9.64}, "method": "One cell of this glass, which learned potentials quenched from the melt and DFT then relaxed. One cell's values scatter about the glass's. Springs kept the hot anions from pairing. So fast a quench leaves more disorder than a real glass has, and the composition may really crystallise or unmix. VASP then calculated the cells in r²SCAN+rVV10 at one k-point, without spin. A cell counts as relaxed if no force is over 0.15 eV/Å. A learned potential proposes how the ions follow a strain or a field, and directions in which it slides are pinned. That can leave one cell's modulus a fifth too high. The moduli are Voigt's averages, an upper bound. Neighbours are counted within 1.32 times the cation's usual distance to its three nearest anions, and their means are over the cations. The mean bond length averages each kind of bond's median. The formation energy is from the elements' crystals and molecules, whose runs had their own cutoff and k-meshes, with no correction. The electrons' responses are plain r²SCAN's. ε∞ is from our DFT code, by perturbation theory on a 3×3×3 mesh, with the cells as VASP had relaxed them. The ions' part of κ is VASP's, with Born charges from a finite field at one k-point. The spectrum is VASP's, of independent electrons on a 3×3×3 mesh, with the empty bands raised by HSE06's shift. Tauc's line is fitted where α is 30,000 to 200,000 per cm, and no gap is given where it ends well below the cells' lowest transitions. The index is at 633 nm, from our DFT code's ε∞, with that spectrum's dispersion.", "check_against_measurements": {"summary": "Against measurements on dense films and bulk glasses of oxides and oxynitrides, this method's mean error, and its root-mean-square error in a change, were: density 1% low and 5% (45 cases); Young's modulus 18% low and 21% (29 cases); index 1% high and 3% (34 cases); dielectric constant κ 3% low and 37% (76 cases); Tauc gap 13% low and 23% (31 cases, and 1 with no value). Over amorphous materials of all sorts, they were 1% high and 2% for 50 bond lengths, and 1% high and 13% for 53 coordination numbers. No formation energy or thermal conductivity was compared. Those cases had ε∞ from VASP's finite field at one k-point, so the index and κ with our DFT code's ε∞ haven't been compared with measurements.", "properties": {"density": {"bar": "met", "least_change_taken_as_resolved": "12%"}, "Young's modulus": {"bar": "missed, with an error in a change of 21% (23% among films), against a bar of 11% and 64% for predicting no change", "least_change_taken_as_resolved": "26%"}, "refractive index": {"bar": "missed, with an error in a change of 4.1% among films, against a bar of 3.5% and 19% for predicting no change", "least_change_taken_as_resolved": "7%"}, "dielectric constant κ": {"bar": "missed, with an error in a change of 37% (45% among films), against a bar of 15% and 90% for predicting no change", "least_change_taken_as_resolved": "57%"}, "mean bond length": {"bar": "missed, with an error in a change of 2.7% among films, against a bar of 2% and 22% for predicting no change", "least_change_taken_as_resolved": "4%"}, "mean coordination number": {"bar": "missed, with an error in a change of 13% (15% among films), against a bar of 10% and 69% for predicting no change", "least_change_taken_as_resolved": "17%"}}}, "atoms_in_the_cell": {"In": 32, "O": 58, "Zn": 10}, "density_g_per_cm3": 6.779, "youngs_modulus_gpa": 123.923, "mean_coordination": 5.381, "mean_bond_length_angstrom": 2.132, "formation_energy_ev_per_atom": -1.747, "static_dielectric_constant": 16.497, "refractive_index": 2.224, "bulk_modulus_gpa": 125.404, "shear_modulus_gpa": 46.403, "electronic_dielectric_constant": 4.59, "hse06_gap_between_levels_at_gamma_ev": 1.917, "failures": [], "structure_from_the_learned_potential": {"cubic_cell_side_angstrom": 10.897, "positions_angstrom": {"In": [[5.152, 7.313, 0.837], [0.586, 3.37, 6.812], [3.266, 8.702, 7.264], [6.926, 1.413, 8.628], [10.359, 9.956, 10.666], [6.042, 5.068, 3.405], [9.561, 10.528, 3.249], [3.393, 7.407, 3.682], [1.237, 2.012, 1.07], [8.494, 4.387, 8.293], [9.517, 9.089, 6.942], [1.162, 0.555, 5.072], [9.051, 4.559, 1.903], [0.49, 4.947, 10.391], [4.119, 0.961, 6.667], [6.136, 3.749, 0.442], [7.07, 0.193, 5.523], [5.525, 3.761, 6.133], [3.883, 1.96, 3.347], [0.579, 7.321, 1.835], [2.182, 10.117, 2.151], [8.393, 6.779, 10.409], [1.075, 4.24, 3.931], [7.988, 7.715, 3.061], [5.475, 5.74, 8.848], [6.314, 8.974, 8.316], [3.1, 4.836, 1.385], [4.401, 0.578, 10.491], [5.475, 9.856, 3.014], [7.302, 10.061, 0.452], [6.183, 7.142, 5.864], [1.69, 0.2, 8.68]], "O": [[4.719, 5.335, 10.798], [7.358, 5.842, 1.873], [0.438, 0.927, 10.29], [9.008, 0.233, 0.982], [2.633, 7.486, 5.658], [3.891, 8.77, 1.86], [4.839, 5.545, 5.16], [1.168, 4.447, 8.478], [5.361, 10.145, 6.748], [6.162, 1.875, 6.804], [7.388, 4.907, 10.014], [2.926, 0.188, 3.95], [5.048, 3.435, 2.255], [3.249, 9.722, 9.421], [8.651, 8.822, 10.248], [1.098, 9.019, 0.57], [5.677, 0.839, 3.99], [2.245, 3.582, 10.802], [7.658, 6.384, 4.59], [9.455, 4.057, 6.485], [3.035, 0.876, 1.131], [0.331, 2.472, 4.86], [9.832, 5.887, 8.999], [8.519, 1.27, 4.209], [2.425, 10.532, 6.676], [9.872, 4.662, 3.793], [1.883, 6.4, 0.259], [5.763, 0.26, 1.313], [7.689, 8.103, 7.071], [4.484, 6.121, 2.423], [1.875, 7.523, 8.317], [10.664, 9.941, 8.508], [8.262, 0.039, 7.302], [7.675, 9.646, 4.012], [1.553, 8.488, 3.359], [6.983, 3.539, 4.465], [10.401, 7.221, 6.218], [6.284, 7.491, 9.935], [2.264, 3.166, 2.615], [9.764, 8.509, 2.441], [5.609, 2.33, 9.969], [1.428, 4.991, 5.836], [10.6, 9.908, 5.222], [7.8, 2.89, 1.474], [10.468, 3.395, 0.759], [3.789, 2.611, 5.426], [4.07, 4.552, 7.765], [8.761, 2.321, 9.126], [6.244, 10.578, 9.578], [4.942, 7.453, 7.583], [9.992, 6.126, 0.824], [6.657, 8.512, 1.682], [6.785, 5.118, 7.278], [5.226, 8.258, 4.345], [3.358, 1.552, 8.646], [1.803, 5.883, 2.895], [0.554, 1.4, 7.291], [0.482, 0.505, 2.612]], "Zn": [[2.184, 8.084, 10.102], [9.081, 3.003, 4.808], [9.824, 0.924, 8.135], [0.808, 8.162, 5.097], [6.982, 2.021, 3.064], [3.155, 5.655, 6.37], [9.325, 5.787, 5.412], [0.542, 6.316, 7.688], [9.152, 2.031, 0.204], [2.983, 3.49, 8.994]]}}, "structure_relaxed_by_dft": {"cubic_cell_side_angstrom": 10.879, "positions_angstrom": {"In": [[5.142, 7.304, 0.832], [0.58, 3.364, 6.803], [3.274, 8.687, 7.251], [6.9, 1.417, 8.617], [10.339, 9.939, 10.642], [6.037, 5.06, 3.402], [9.548, 10.509, 3.25], [3.389, 7.386, 3.687], [1.243, 2.015, 1.068], [8.481, 4.386, 8.28], [9.498, 9.068, 6.921], [1.161, 0.551, 5.053], [9.041, 4.552, 1.901], [0.497, 4.952, 10.365], [4.105, 0.948, 6.628], [6.127, 3.754, 0.441], [7.058, 0.196, 5.518], [5.506, 3.754, 6.126], [3.881, 1.956, 3.331], [0.585, 7.313, 1.834], [2.189, 10.098, 2.147], [8.378, 6.769, 10.404], [1.07, 4.236, 3.926], [7.971, 7.705, 3.052], [5.454, 5.728, 8.83], [6.311, 8.957, 8.31], [3.108, 4.829, 1.389], [4.385, 0.577, 10.467], [5.459, 9.844, 3.017], [7.281, 10.06, 0.459], [6.17, 7.13, 5.854], [1.684, 0.19, 8.655]], "O": [[4.706, 5.328, 10.777], [7.337, 5.832, 1.844], [0.448, 0.923, 10.278], [8.998, 0.227, 0.997], [2.633, 7.471, 5.654], [3.89, 8.765, 1.841], [4.819, 5.535, 5.143], [1.174, 4.43, 8.465], [5.345, 10.114, 6.744], [6.142, 1.87, 6.787], [7.383, 4.896, 9.996], [2.946, 0.172, 3.95], [5.033, 3.437, 2.247], [3.261, 9.704, 9.41], [8.625, 8.813, 10.235], [1.094, 9.008, 0.57], [5.664, 0.838, 4.001], [2.248, 3.578, 10.788], [7.63, 6.363, 4.569], [9.436, 4.04, 6.478], [3.036, 0.882, 1.138], [0.337, 2.469, 4.848], [9.817, 5.891, 8.979], [8.507, 1.26, 4.205], [2.414, 10.503, 6.652], [9.852, 4.658, 3.789], [1.894, 6.395, 0.263], [5.749, 0.281, 1.325], [7.678, 8.082, 7.059], [4.489, 6.122, 2.423], [1.879, 7.509, 8.301], [10.64, 9.92, 8.488], [8.225, 0.03, 7.304], [7.666, 9.619, 4.024], [1.56, 8.477, 3.353], [6.97, 3.524, 4.458], [10.37, 7.214, 6.193], [6.271, 7.48, 9.919], [2.263, 3.161, 2.618], [9.756, 8.487, 2.449], [5.585, 2.336, 9.951], [1.406, 5.0, 5.832], [10.577, 9.896, 5.214], [7.785, 2.888, 1.471], [10.457, 3.397, 0.761], [3.77, 2.611, 5.406], [4.068, 4.532, 7.744], [8.741, 2.314, 9.111], [6.225, 10.563, 9.568], [4.935, 7.431, 7.572], [9.98, 6.121, 0.826], [6.643, 8.505, 1.681], [6.772, 5.115, 7.258], [5.212, 8.248, 4.344], [3.356, 1.534, 8.619], [1.801, 5.872, 2.891], [0.555, 1.396, 7.277], [0.493, 0.504, 2.616]], "Zn": [[2.197, 8.074, 10.089], [9.055, 2.994, 4.798], [9.798, 0.92, 8.106], [0.817, 8.151, 5.095], [6.966, 2.006, 3.046], [3.146, 5.64, 6.363], [9.293, 5.776, 5.406], [0.553, 6.303, 7.651], [9.145, 2.022, 0.206], [2.984, 3.469, 8.978]]}}, "run_times": ["melt and quench on the learned potential PET-MAD-S 1.6, 4 runs (98 to 100 atoms): 2,101 to 3,809 s each on 16 vCPUs (AMD EPYC, Intel Xeon).", "r²SCAN response to a field in our DFT code, 4 runs (98 to 100 atoms): 29 to 35 s each on one H100."]}